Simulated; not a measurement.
{"series": "Core levels after adsorption of Ru(C6H6)(chd) on the metals, nitrides and oxides that meet in selective deposition", "what_changes": "the surface", "about": "These values are gathered from the members' own records, and the series may have further members that aren't given here. A pair of members is compared in the methods that have both. The methods disagree on it if two put it in opposite orders, each by more than any stated margin, and it's otherwise too close to tell if one is within that margin. Signs are counted likewise. A percentage is null where the mean size is within the margin. Agreement between methods doesn't show that they're right.", "quantities": [{"quantity": "Ru 3d5/2 binding energy from the Fermi level, in eV", "methods_and_checks": ["Plane-wave PAW DFT in VASP 6.6.1, as the difference of total energies with and without a core hole, corrected on a surface for the hole's periodic images. Each functional takes the same structure, which r²SCAN+rVV10 in our DFT code relaxed, mostly from a learned potential's proposal. Each element's binding energies are tied to one measured line, so the functionals' agreement on their size shows little, and it's their changes between members that test them. The runs have a frozen core, and on our test molecules r²SCAN's 2p shifts of Al, Si, P and S were on average 6 to 7% larger than all-electron PySCF's, by up to 0.6 eV, and some metals' were off by as large a share or more. A small shift whose initial- and final-state parts nearly cancel can be off by a larger one. A member with unlike atoms of an element gives the sort that its note names. Unless the quantity names an element, that atom can be of another element from one member to the next, as the one that binds comes first. Outside metals each face has its own zero, its vacuum level, so a change of binding energy between faces includes that of their potentials, and spectra wouldn't show it as it stands. Members can differ in their site and coverage, and their own records have the known errors."], "members": [{"member": "bare Co(0001)", "note": "3d5/2 of Ru in Ru(C6H6)(chd), bonded to 8 C, and to 3 Co of the surface; its own record has a doubt; its sort is unchecked against measurements", "r²SCAN": 279.84, "RPBE": 279.9, "PBEsol": 279.87}, {"member": "bare Ru(0001)", "note": "3d5/2 of Ru in Ru(C6H6)(chd), bonded to 3 C, and to 4 Ru of the surface; its own record has a doubt; its sort is unchecked against measurements", "r²SCAN": 279.47, "RPBE": 279.47, "PBEsol": 279.46}, {"member": "Ru(0001), with a quarter layer of O in hcp hollows (2×2)", "note": "3d5/2 of Ru in Ru(C6H6)(chd), bonded to H and 5 C, and to O and 3 Ru of the surface; its own record has a doubt; its sort is unchecked against measurements", "r²SCAN": 279.67, "RPBE": 279.69, "PBEsol": 279.66}, {"member": "bare Mo(110)", "note": "3d5/2 of Ru in Ru(C6H6)(chd), bonded to 5 C, and to 4 Mo of the surface; its own record has a doubt; its sort is unchecked against measurements", "r²SCAN": 279.61, "RPBE": 279.62, "PBEsol": 279.61}, {"member": "Mo(110), with half a layer of O in threefold hollows (2×1)", "note": "3d5/2 of Ru in Ru(C6H6)(chd), bonded to 6 C, and to 2 O and Mo of the surface; its own record has a doubt; its sort is unchecked against measurements", "r²SCAN": 279.83, "RPBE": 279.83, "PBEsol": 279.8}, {"member": "bare W(110)", "note": "3d5/2 of Ru in Ru(C6H6)(chd), bonded to 4 C, and to 4 W of the surface; its own record has a doubt; its sort is unchecked against measurements", "r²SCAN": 279.53, "RPBE": 279.54, "PBEsol": 279.51}, {"member": "bare TiN(100)", "note": "3d5/2 of Ru in Ru(C6H6)(chd), bonded to 6 C, and to N of the surface; its own record has a doubt; its sort is unchecked against measurements", "r²SCAN": 280.02, "RPBE": 279.98, "PBEsol": 279.94}], "agreement": {"margin": 0.1, "all methods": {"on_each_member's_sign": {"agree": 7, "disagree": 0}, "on_each_pair's_order": {"agree": 16, "disagree": 0, "too_close_to_tell": 5}}, "RPBE against r²SCAN": {"on_each_member's_sign": {"agree": 7, "disagree": 0}, "on_each_pair's_order": {"agree": 16, "disagree": 0, "too_close_to_tell": 5}, "mean_difference": 0.00857, "mean_absolute_difference_as_percent_of_the_mean_size": 0.0, "mean_absolute_difference_in_changes_between_members_as_percent_of_their_mean_size": 14.1}, "PBEsol against r²SCAN": {"on_each_member's_sign": {"agree": 7, "disagree": 0}, "on_each_pair's_order": {"agree": 16, "disagree": 0, "too_close_to_tell": 5}, "mean_difference": -0.0171, "mean_absolute_difference_as_percent_of_the_mean_size": 0.0, "mean_absolute_difference_in_changes_between_members_as_percent_of_their_mean_size": 16.1}}}, {"quantity": "shift from free Ru(C6H6)(chd)'s Ru bonded to 10 C, in eV", "methods_and_checks": ["Plane-wave PAW DFT in VASP 6.6.1, as the difference of total energies with and without a core hole, corrected on a surface for the hole's periodic images. Each functional takes the same structure, which r²SCAN+rVV10 in our DFT code relaxed, mostly from a learned potential's proposal. Each element's binding energies are tied to one measured line, so the functionals' agreement on their size shows little, and it's their changes between members that test them. The runs have a frozen core, and on our test molecules r²SCAN's 2p shifts of Al, Si, P and S were on average 6 to 7% larger than all-electron PySCF's, by up to 0.6 eV, and some metals' were off by as large a share or more. A small shift whose initial- and final-state parts nearly cancel can be off by a larger one. A member with unlike atoms of an element gives the sort that its note names. Unless the quantity names an element, that atom can be of another element from one member to the next, as the one that binds comes first. Outside metals each face has its own zero, its vacuum level, so a change of binding energy between faces includes that of their potentials, and spectra wouldn't show it as it stands. Members can differ in their site and coverage, and their own records have the known errors."], "members": [{"member": "bare Co(0001)", "note": "3d5/2 of Ru in Ru(C6H6)(chd), bonded to 8 C, and to 3 Co of the surface; counted from free Ru(C6H6)(chd)'s Ru bonded to 10 C; its own record has a doubt; its sort is unchecked against measurements", "r²SCAN": -0.49, "RPBE": -0.6, "PBEsol": -0.36}, {"member": "bare Ru(0001)", "note": "3d5/2 of Ru in Ru(C6H6)(chd), bonded to 3 C, and to 4 Ru of the surface; counted from free Ru(C6H6)(chd)'s Ru bonded to 10 C; its own record has a doubt; its sort is unchecked against measurements", "r²SCAN": -0.82, "RPBE": -0.95, "PBEsol": -0.7}, {"member": "Ru(0001), with a quarter layer of O in hcp hollows (2×2)", "note": "3d5/2 of Ru in Ru(C6H6)(chd), bonded to H and 5 C, and to O and 3 Ru of the surface; counted from free Ru(C6H6)(chd)'s Ru bonded to 10 C; its own record has a doubt; its sort is unchecked against measurements", "r²SCAN": -0.46, "RPBE": -0.58, "PBEsol": -0.37}, {"member": "bare Mo(110)", "note": "3d5/2 of Ru in Ru(C6H6)(chd), bonded to 5 C, and to 4 Mo of the surface; counted from free Ru(C6H6)(chd)'s Ru bonded to 10 C; its own record has a doubt; its sort is unchecked against measurements", "r²SCAN": -1.1, "RPBE": -1.22, "PBEsol": -0.99}, {"member": "Mo(110), with half a layer of O in threefold hollows (2×1)", "note": "3d5/2 of Ru in Ru(C6H6)(chd), bonded to 6 C, and to 2 O and Mo of the surface; counted from free Ru(C6H6)(chd)'s Ru bonded to 10 C; its own record has a doubt; its sort is unchecked against measurements", "r²SCAN": -0.42, "RPBE": -0.55, "PBEsol": -0.38}, {"member": "bare W(110)", "note": "3d5/2 of Ru in Ru(C6H6)(chd), bonded to 4 C, and to 4 W of the surface; counted from free Ru(C6H6)(chd)'s Ru bonded to 10 C; its own record has a doubt; its sort is unchecked against measurements", "r²SCAN": -0.89, "RPBE": -1.06, "PBEsol": -0.91}, {"member": "bare TiN(100)", "note": "3d5/2 of Ru in Ru(C6H6)(chd), bonded to 6 C, and to N of the surface; counted from free Ru(C6H6)(chd)'s Ru bonded to 10 C; its own record has a doubt; its sort is unchecked against measurements", "r²SCAN": -2.62, "RPBE": -2.68, "PBEsol": -2.49}, {"member": "hydroxylated α-Al₂O₃(0001), with 15.3 bridging OH per nm²", "note": "3d5/2 of Ru in Ru(C6H6)(chd) (which has no bond to the surface), bonded to 10 C; counted from free Ru(C6H6)(chd)'s Ru bonded to 10 C; its sort is unchecked against measurements", "r²SCAN": -0.92, "HSE06": -0.93, "PBEsol": -0.94}, {"member": "amorphous SiO₂ with 4.1 OH per nm²", "note": "3d5/2 of Ru in Ru(C6H6)(chd) (which has no bond to the surface), bonded to 10 C; counted from free Ru(C6H6)(chd)'s Ru bonded to 10 C; its sort is unchecked against measurements", "r²SCAN": 0.2, "HSE06": 0.19, "PBEsol": 0.16}, {"member": "α-cristobalite SiO₂(101) with 4.9 single silanols per nm²", "note": "3d5/2 of Ru in Ru(C6H6)(chd) (which has no bond to the surface), bonded to 10 C; counted from free Ru(C6H6)(chd)'s Ru bonded to 10 C; its sort is unchecked against measurements", "r²SCAN": 0.17, "HSE06": 0.15, "PBEsol": 0.14}], "agreement": {"margin": 0.1, "all methods": {"on_each_member's_sign": {"agree": 10, "disagree": 0}, "on_each_pair's_order": {"agree": 36, "disagree": 0, "too_close_to_tell": 9}}, "PBEsol against r²SCAN": {"on_each_member's_sign": {"agree": 10, "disagree": 0}, "on_each_pair's_order": {"agree": 36, "disagree": 0, "too_close_to_tell": 9}, "mean_difference": 0.051, "mean_absolute_difference_as_percent_of_the_mean_size": 9.0, "mean_absolute_difference_in_changes_between_members_as_percent_of_their_mean_size": 9.9}, "RPBE against r²SCAN": {"on_each_member's_sign": {"agree": 7, "disagree": 0}, "on_each_pair's_order": {"agree": 17, "disagree": 0, "too_close_to_tell": 4}, "mean_difference": -0.12, "mean_absolute_difference_as_percent_of_the_mean_size": 12.4, "mean_absolute_difference_in_changes_between_members_as_percent_of_their_mean_size": 4.6}, "HSE06 against r²SCAN": {"on_each_member's_sign": {"agree": 3, "disagree": 0}, "on_each_pair's_order": {"agree": 2, "disagree": 0, "too_close_to_tell": 1}, "mean_difference": -0.0133, "mean_absolute_difference_as_percent_of_the_mean_size": 3.1, "mean_absolute_difference_in_changes_between_members_as_percent_of_their_mean_size": 0.9}}}, {"quantity": "C 1s binding energy from the Fermi level, in eV", "methods_and_checks": ["Plane-wave PAW DFT in VASP 6.6.1, as the difference of total energies with and without a core hole, corrected on a surface for the hole's periodic images. Each functional takes the same structure, which r²SCAN+rVV10 in our DFT code relaxed, mostly from a learned potential's proposal. Each element's binding energies are tied to one measured line, so the functionals' agreement on their size shows little, and it's their changes between members that test them. The runs have a frozen core, and on our test molecules r²SCAN's 2p shifts of Al, Si, P and S were on average 6 to 7% larger than all-electron PySCF's, by up to 0.6 eV, and some metals' were off by as large a share or more. A small shift whose initial- and final-state parts nearly cancel can be off by a larger one. A member with unlike atoms of an element gives the sort that its note names. Unless the quantity names an element, that atom can be of another element from one member to the next, as the one that binds comes first. Outside metals each face has its own zero, its vacuum level, so a change of binding energy between faces includes that of their potentials, and spectra wouldn't show it as it stands. Members can differ in their site and coverage, and their own records have the known errors."], "members": [{"member": "bare Co(0001)", "note": "1s of C in Ru(C6H6)(chd), bonded to H and 2 C, and to 2 Co of the surface; its own record has a doubt; its sort is unchecked against measurements", "r²SCAN": 284.0, "RPBE": 284.13, "PBEsol": 284.26}, {"member": "bare Ru(0001)", "note": "1s of C in Ru(C6H6)(chd), bonded to H and 2 C, and to 2 Ru of the surface; its own record has a doubt; its sort is unchecked against measurements", "r²SCAN": 284.52, "RPBE": 284.54, "PBEsol": 284.65}, {"member": "Ru(0001), with a quarter layer of O in hcp hollows (2×2)", "note": "1s of C in Ru(C6H6)(chd), bonded to H, 2 C and Ru; its own record has a doubt; its sort is unchecked against measurements", "r²SCAN": 284.31, "RPBE": 284.33, "PBEsol": 284.38}, {"member": "bare Mo(110)", "note": "1s of C in Ru(C6H6)(chd), bonded to H and 2 C, and to 2 Mo of the surface; its own record has a doubt; its sort is unchecked against measurements", "r²SCAN": 284.32, "RPBE": 284.35, "PBEsol": 284.49}, {"member": "Mo(110), with half a layer of O in threefold hollows (2×1)", "note": "1s of C in Ru(C6H6)(chd), bonded to H and 2 C, and to 2 Mo of the surface; its own record has a doubt; its sort is unchecked against measurements", "r²SCAN": 284.06, "RPBE": 284.11, "PBEsol": 284.23}, {"member": "bare W(110)", "note": "1s of C in Ru(C6H6)(chd), bonded to H and 2 C, and to 3 W of the surface; its own record has a doubt; its sort is unchecked against measurements", "r²SCAN": 284.75, "RPBE": 284.78, "PBEsol": 284.89}, {"member": "bare TiN(100)", "note": "1s of C in Ru(C6H6)(chd), bonded to H and 2 C, and to Ti of the surface; its own record has a doubt; its sort is unchecked against measurements", "r²SCAN": 284.52, "RPBE": 284.45, "PBEsol": 284.53}], "agreement": {"margin": 0.1, "all methods": {"on_each_member's_sign": {"agree": 7, "disagree": 0}, "on_each_pair's_order": {"agree": 17, "disagree": 0, "too_close_to_tell": 4}}, "RPBE against r²SCAN": {"on_each_member's_sign": {"agree": 7, "disagree": 0}, "on_each_pair's_order": {"agree": 17, "disagree": 0, "too_close_to_tell": 4}, "mean_difference": 0.03, "mean_absolute_difference_as_percent_of_the_mean_size": 0.0, "mean_absolute_difference_in_changes_between_members_as_percent_of_their_mean_size": 19.8}, "PBEsol against r²SCAN": {"on_each_member's_sign": {"agree": 7, "disagree": 0}, "on_each_pair's_order": {"agree": 17, "disagree": 0, "too_close_to_tell": 4}, "mean_difference": 0.136, "mean_absolute_difference_as_percent_of_the_mean_size": 0.0, "mean_absolute_difference_in_changes_between_members_as_percent_of_their_mean_size": 29.3}}}, {"quantity": "shift from free Ru(C6H6)(chd)'s C bonded to H, 2 C and Ru, in eV", "methods_and_checks": ["Plane-wave PAW DFT in VASP 6.6.1, as the difference of total energies with and without a core hole, corrected on a surface for the hole's periodic images. Each functional takes the same structure, which r²SCAN+rVV10 in our DFT code relaxed, mostly from a learned potential's proposal. Each element's binding energies are tied to one measured line, so the functionals' agreement on their size shows little, and it's their changes between members that test them. The runs have a frozen core, and on our test molecules r²SCAN's 2p shifts of Al, Si, P and S were on average 6 to 7% larger than all-electron PySCF's, by up to 0.6 eV, and some metals' were off by as large a share or more. A small shift whose initial- and final-state parts nearly cancel can be off by a larger one. A member with unlike atoms of an element gives the sort that its note names. Unless the quantity names an element, that atom can be of another element from one member to the next, as the one that binds comes first. Outside metals each face has its own zero, its vacuum level, so a change of binding energy between faces includes that of their potentials, and spectra wouldn't show it as it stands. Members can differ in their site and coverage, and their own records have the known errors."], "members": [{"member": "bare Co(0001)", "note": "1s of C in Ru(C6H6)(chd), bonded to H and 2 C, and to 2 Co of the surface; counted from free Ru(C6H6)(chd)'s C bonded to H, 2 C and Ru (the mean of 2 such atoms, at 289.70 eV in r²SCAN); its own record has a doubt; its sort is unchecked against measurements", "r²SCAN": -0.68, "RPBE": -0.75, "PBEsol": -0.49}, {"member": "bare Ru(0001)", "note": "1s of C in Ru(C6H6)(chd), bonded to H and 2 C, and to 2 Ru of the surface; counted from free Ru(C6H6)(chd)'s C bonded to H, 2 C and Ru (the one at 289.13 eV in r²SCAN, 1.43, 1.52 and 2.16 Å from its heavy neighbours); its own record has a doubt; its sort is unchecked against measurements", "r²SCAN": 0.45, "RPBE": 0.27, "PBEsol": 0.47}, {"member": "Ru(0001), with a quarter layer of O in hcp hollows (2×2)", "note": "1s of C in Ru(C6H6)(chd), bonded to H, 2 C and Ru; counted from free Ru(C6H6)(chd)'s C bonded to H, 2 C and Ru (the one at 289.70 eV in r²SCAN, 1.42, 1.43 and 2.13 Å from its heavy neighbours); its own record has a doubt; its sort is unchecked against measurements. Of its like atoms that share a line, only the one with the hole gives the shift. They differ in the gas, so a step to another member can include a change of atom.", "r²SCAN": -0.18, "RPBE": -0.31, "PBEsol": -0.18}, {"member": "bare Mo(110)", "note": "1s of C in Ru(C6H6)(chd), bonded to H and 2 C, and to 2 Mo of the surface; counted from free Ru(C6H6)(chd)'s C bonded to H, 2 C and Ru (the one at 289.13 eV in r²SCAN, 1.43, 1.52 and 2.16 Å from its heavy neighbours); its own record has a doubt; its sort is unchecked against measurements. Of its like atoms that share a line, only the one with the hole gives the shift. They differ in the gas, so a step to another member can include a change of atom.", "r²SCAN": -0.18, "RPBE": -0.34, "PBEsol": -0.13}, {"member": "Mo(110), with half a layer of O in threefold hollows (2×1)", "note": "1s of C in Ru(C6H6)(chd), bonded to H and 2 C, and to 2 Mo of the surface; counted from free Ru(C6H6)(chd)'s C bonded to H, 2 C and Ru (the mean of 6 such atoms, at 290.33 eV in r²SCAN, which lie from 290.23 to 290.40); its own record has a doubt; its sort is unchecked against measurements", "r²SCAN": -1.17, "RPBE": -1.21, "PBEsol": -1.02}, {"member": "bare W(110)", "note": "1s of C in Ru(C6H6)(chd), bonded to H and 2 C, and to 3 W of the surface; counted from free Ru(C6H6)(chd)'s C bonded to H, 2 C and Ru (the mean of 6 such atoms, at 290.33 eV in r²SCAN, which lie from 290.23 to 290.40); its own record has a doubt; its sort is unchecked against measurements", "r²SCAN": -0.66, "RPBE": -0.76, "PBEsol": -0.6}, {"member": "bare TiN(100)", "note": "1s of C in Ru(C6H6)(chd), bonded to H and 2 C, and to Ti of the surface; counted from free Ru(C6H6)(chd)'s C bonded to H, 2 C and Ru (the mean of 6 such atoms, at 290.33 eV in r²SCAN, which lie from 290.23 to 290.40); its own record has a doubt; its sort is unchecked against measurements", "r²SCAN": -3.11, "RPBE": -3.15, "PBEsol": -2.97}, {"member": "hydroxylated α-Al₂O₃(0001), with 15.3 bridging OH per nm²", "note": "1s of C in Ru(C6H6)(chd) (which has no bond to the surface), bonded to H, 2 C and Ru; the mean of 4 at -0.83 and 6 at -0.97 in r²SCAN; counted from free Ru(C6H6)(chd)'s C bonded to H, 2 C and Ru (the one at 289.13 eV in r²SCAN, 1.43, 1.52 and 2.16 Å from its heavy neighbours) and free Ru(C6H6)(chd)'s C bonded to H, 2 C and Ru (the one at 290.39 eV in r²SCAN, 1.41, 1.42 and 2.21 Å from its heavy neighbours); its sort is unchecked against measurements. Of its like atoms that share a line, only the one with the hole gives the shift. They differ in the gas, so a step to another member can include a change of atom.", "r²SCAN": -0.91, "HSE06": -0.92, "PBEsol": -0.94}, {"member": "amorphous SiO₂ with 4.1 OH per nm²", "note": "1s of C in Ru(C6H6)(chd) (which has no bond to the surface), bonded to H, 2 C and Ru; the mean of 4 at 0.14 and 6 at -0.18 in r²SCAN; counted from free Ru(C6H6)(chd)'s C bonded to H, 2 C and Ru (the one at 289.13 eV in r²SCAN, 1.43, 1.52 and 2.16 Å from its heavy neighbours) and free Ru(C6H6)(chd)'s C bonded to H, 2 C and Ru (the mean of 6 such atoms, at 290.33 eV in r²SCAN, which lie from 290.23 to 290.40); its sort is unchecked against measurements. Of its like atoms that share a line, only the one with the hole gives the shift. They differ in the gas, so a step to another member can include a change of atom.", "r²SCAN": -0.05, "HSE06": -0.07, "PBEsol": -0.09}, {"member": "α-cristobalite SiO₂(101) with 4.9 single silanols per nm²", "note": "1s of C in Ru(C6H6)(chd) (which has no bond to the surface), bonded to H, 2 C and Ru; the mean of 4 at 0.24 and 6 at 0.06 in r²SCAN; counted from free Ru(C6H6)(chd)'s C bonded to H, 2 C and Ru (the one at 289.13 eV in r²SCAN, 1.43, 1.52 and 2.16 Å from its heavy neighbours) and free Ru(C6H6)(chd)'s C bonded to H, 2 C and Ru (the mean of 6 such atoms, at 290.33 eV in r²SCAN, which lie from 290.23 to 290.40); its sort is unchecked against measurements. Of its like atoms that share a line, only the one with the hole gives the shift. They differ in the gas, so a step to another member can include a change of atom.", "r²SCAN": 0.13, "HSE06": 0.13, "PBEsol": 0.1}], "agreement": {"margin": 0.1, "all methods": {"on_each_member's_sign": {"agree": 8, "disagree": 0, "too_close_to_tell": 2}, "on_each_pair's_order": {"agree": 40, "disagree": 0, "too_close_to_tell": 5}}, "PBEsol against r²SCAN": {"on_each_member's_sign": {"agree": 8, "disagree": 0, "too_close_to_tell": 2}, "on_each_pair's_order": {"agree": 40, "disagree": 0, "too_close_to_tell": 5}, "mean_difference": 0.051, "mean_absolute_difference_as_percent_of_the_mean_size": 9.4, "mean_absolute_difference_in_changes_between_members_as_percent_of_their_mean_size": 9.3}, "RPBE against r²SCAN": {"on_each_member's_sign": {"agree": 7, "disagree": 0}, "on_each_pair's_order": {"agree": 19, "disagree": 0, "too_close_to_tell": 2}, "mean_difference": -0.103, "mean_absolute_difference_as_percent_of_the_mean_size": 11.2, "mean_absolute_difference_in_changes_between_members_as_percent_of_their_mean_size": 5.5}, "HSE06 against r²SCAN": {"on_each_member's_sign": {"agree": 2, "disagree": 0, "too_close_to_tell": 1}, "on_each_pair's_order": {"agree": 3, "disagree": 0}, "mean_difference": -0.01, "mean_absolute_difference_as_percent_of_the_mean_size": 2.8, "mean_absolute_difference_in_changes_between_members_as_percent_of_their_mean_size": 1.9}}}, {"quantity": "shift from free Ru(C6H6)(chd)'s C bonded to 2 H and 2 C, in eV", "methods_and_checks": ["Plane-wave PAW DFT in VASP 6.6.1, as the difference of total energies with and without a core hole, corrected on a surface for the hole's periodic images. Each functional takes the same structure, which r²SCAN+rVV10 in our DFT code relaxed, mostly from a learned potential's proposal. Each element's binding energies are tied to one measured line, so the functionals' agreement on their size shows little, and it's their changes between members that test them. The runs have a frozen core, and on our test molecules r²SCAN's 2p shifts of Al, Si, P and S were on average 6 to 7% larger than all-electron PySCF's, by up to 0.6 eV, and some metals' were off by as large a share or more. A small shift whose initial- and final-state parts nearly cancel can be off by a larger one. A member with unlike atoms of an element gives the sort that its note names. Unless the quantity names an element, that atom can be of another element from one member to the next, as the one that binds comes first. Outside metals each face has its own zero, its vacuum level, so a change of binding energy between faces includes that of their potentials, and spectra wouldn't show it as it stands. Members can differ in their site and coverage, and their own records have the known errors."], "members": [{"member": "bare Co(0001)", "note": "1s of C in Ru(C6H6)(chd), bonded to 2 H and 2 C; counted from free Ru(C6H6)(chd)'s C bonded to 2 H and 2 C; its own record has a doubt; its sort is unchecked against measurements. With a hole in every cell the work function is under 2 eV, so the species probably draws too many electrons.", "r²SCAN": 0.07, "RPBE": -0.1, "PBEsol": 0.1}, {"member": "bare Ru(0001)", "note": "1s of C in Ru(C6H6)(chd), bonded to 2 H and 2 C; the mean of 1 at 0.35 and 1 at 0.16 in r²SCAN; counted from free Ru(C6H6)(chd)'s C bonded to 2 H and 2 C; its own record has a doubt; its sort is unchecked against measurements", "r²SCAN": 0.26, "RPBE": 0.09, "PBEsol": 0.28}, {"member": "Ru(0001), with a quarter layer of O in hcp hollows (2×2)", "note": "1s of C in Ru(C6H6)(chd), bonded to 2 H and 2 C; counted from free Ru(C6H6)(chd)'s C bonded to 2 H and 2 C; its own record has a doubt; its sort is unchecked against measurements", "r²SCAN": 0.04, "RPBE": -0.07, "PBEsol": 0.07}, {"member": "bare Mo(110)", "note": "1s of C in Ru(C6H6)(chd), bonded to 2 H and 2 C; counted from free Ru(C6H6)(chd)'s C bonded to 2 H and 2 C; its own record has a doubt; its sort is unchecked against measurements", "r²SCAN": -0.12, "RPBE": -0.3, "PBEsol": -0.12}, {"member": "Mo(110), with half a layer of O in threefold hollows (2×1)", "note": "1s of C in Ru(C6H6)(chd), bonded to 2 H and 2 C; counted from free Ru(C6H6)(chd)'s C bonded to 2 H and 2 C; its own record has a doubt; its sort is unchecked against measurements. With a hole in every cell the work function is under 2 eV, so the species probably draws too many electrons.", "r²SCAN": 0.31, "RPBE": 0.22, "PBEsol": 0.35}, {"member": "bare W(110)", "note": "1s of C in Ru(C6H6)(chd), bonded to 2 H and 2 C; counted from free Ru(C6H6)(chd)'s C bonded to 2 H and 2 C; its own record has a doubt; its sort is unchecked against measurements", "r²SCAN": 0.21, "RPBE": 0.01, "PBEsol": 0.14}, {"member": "bare TiN(100)", "note": "1s of C in Ru(C6H6)(chd), bonded to 2 H and 2 C; counted from free Ru(C6H6)(chd)'s C bonded to 2 H and 2 C; its own record has a doubt; its sort is unchecked against measurements. With a hole in every cell the work function is under 2 eV, so the species probably draws too many electrons.", "r²SCAN": -1.33, "RPBE": -1.42, "PBEsol": -1.28}, {"member": "hydroxylated α-Al₂O₃(0001), with 15.3 bridging OH per nm²", "note": "1s of C in Ru(C6H6)(chd) (which has no bond to the surface), bonded to 2 H and 2 C; counted from free Ru(C6H6)(chd)'s C bonded to 2 H and 2 C; its sort is unchecked against measurements", "r²SCAN": -0.71, "HSE06": -0.71, "PBEsol": -0.74}, {"member": "amorphous SiO₂ with 4.1 OH per nm²", "note": "1s of C in Ru(C6H6)(chd) (which has no bond to the surface), bonded to 2 H and 2 C; counted from free Ru(C6H6)(chd)'s C bonded to 2 H and 2 C; its sort is unchecked against measurements", "r²SCAN": 0.01, "HSE06": 0.0, "PBEsol": -0.02}, {"member": "α-cristobalite SiO₂(101) with 4.9 single silanols per nm²", "note": "1s of C in Ru(C6H6)(chd) (which has no bond to the surface), bonded to 2 H and 2 C; counted from free Ru(C6H6)(chd)'s C bonded to 2 H and 2 C; its sort is unchecked against measurements", "r²SCAN": 0.25, "HSE06": 0.25, "PBEsol": 0.22}], "agreement": {"margin": 0.1, "all methods": {"on_each_member's_sign": {"agree": 5, "disagree": 0, "too_close_to_tell": 5}, "on_each_pair's_order": {"agree": 33, "disagree": 0, "too_close_to_tell": 12}}, "PBEsol against r²SCAN": {"on_each_member's_sign": {"agree": 7, "disagree": 0, "too_close_to_tell": 3}, "on_each_pair's_order": {"agree": 33, "disagree": 0, "too_close_to_tell": 12}, "mean_difference": 0.001, "mean_absolute_difference_as_percent_of_the_mean_size": 10.0, "mean_absolute_difference_in_changes_between_members_as_percent_of_their_mean_size": 8.6}, "RPBE against r²SCAN": {"on_each_member's_sign": {"agree": 3, "disagree": 0, "too_close_to_tell": 4}, "on_each_pair's_order": {"agree": 16, "disagree": 0, "too_close_to_tell": 5}, "mean_difference": -0.144, "mean_absolute_difference_as_percent_of_the_mean_size": 43.2, "mean_absolute_difference_in_changes_between_members_as_percent_of_their_mean_size": 9.7}, "HSE06 against r²SCAN": {"on_each_member's_sign": {"agree": 2, "disagree": 0, "too_close_to_tell": 1}, "on_each_pair's_order": {"agree": 3, "disagree": 0}, "mean_difference": -0.00333, "mean_absolute_difference_as_percent_of_the_mean_size": 1.0, "mean_absolute_difference_in_changes_between_members_as_percent_of_their_mean_size": 1.0}}}, {"quantity": "shift from the substrate's own line, of a surface atom that the species has changed, in eV", "methods_and_checks": ["Plane-wave PAW DFT in VASP 6.6.1, as the difference of total energies with and without a core hole, corrected on a surface for the hole's periodic images. Each functional takes the same structure, which r²SCAN+rVV10 in our DFT code relaxed, mostly from a learned potential's proposal. Each element's binding energies are tied to one measured line, so the functionals' agreement on their size shows little, and it's their changes between members that test them. The runs have a frozen core, and on our test molecules r²SCAN's 2p shifts of Al, Si, P and S were on average 6 to 7% larger than all-electron PySCF's, by up to 0.6 eV, and some metals' were off by as large a share or more. A small shift whose initial- and final-state parts nearly cancel can be off by a larger one. A member with unlike atoms of an element gives the sort that its note names. Unless the quantity names an element, that atom can be of another element from one member to the next, as the one that binds comes first. Outside metals each face has its own zero, its vacuum level, so a change of binding energy between faces includes that of their potentials, and spectra wouldn't show it as it stands. Members can differ in their site and coverage, and their own records have the known errors."], "members": [{"member": "bare Co(0001)", "note": "2p3/2 of surface Co bonded to 9 Co, and to 2 C and Ru of the species; its own record has a doubt; its sort is unchecked against measurements", "r²SCAN": 0.08, "RPBE": 0.09, "PBEsol": 0.07}, {"member": "bare Ru(0001)", "note": "3d5/2 of surface Ru bonded to 9 Ru, and to 2 C of the species; its own record has a doubt; its sort is unchecked against measurements", "r²SCAN": -0.35, "RPBE": -0.32, "PBEsol": -0.3}, {"member": "Ru(0001), with a quarter layer of O in hcp hollows (2×2)", "note": "3d5/2 of surface Ru bonded to O and 9 Ru, and to Ru of the species; its own record has a doubt; its sort is unchecked against measurements", "r²SCAN": 0.06, "RPBE": 0.06, "PBEsol": 0.07}, {"member": "bare Mo(110)", "note": "3d5/2 of surface Mo bonded to 10 Mo, and to 2 C of the species; its own record has a doubt; its sort is unchecked against measurements", "r²SCAN": -0.22, "RPBE": -0.23, "PBEsol": -0.23}, {"member": "Mo(110), with half a layer of O in threefold hollows (2×1)", "note": "3d5/2 of surface Mo bonded to O and 10 Mo, and to 2 C of the species; its own record has a doubt; its sort is unchecked against measurements", "r²SCAN": 0.1, "RPBE": 0.07, "PBEsol": 0.07}, {"member": "bare W(110)", "note": "4f7/2 of surface W bonded to 10 W, and to 3 C of the species; its own record has a doubt; its sort is unchecked against measurements", "r²SCAN": -0.1, "RPBE": -0.1, "PBEsol": -0.11}, {"member": "bare TiN(100)", "note": "2p3/2 of surface Ti bonded to 5 N, and to C of the species; its own record has a doubt; its sort is unchecked against measurements", "r²SCAN": 0.07, "RPBE": 0.04, "PBEsol": 0.04}], "agreement": {"margin": 0.1, "all methods": {"on_each_member's_sign": {"agree": 2, "disagree": 0, "too_close_to_tell": 5}, "on_each_pair's_order": {"agree": 14, "disagree": 0, "too_close_to_tell": 7}}, "RPBE against r²SCAN": {"on_each_member's_sign": {"agree": 2, "disagree": 0, "too_close_to_tell": 5}, "on_each_pair's_order": {"agree": 14, "disagree": 0, "too_close_to_tell": 7}, "mean_difference": -0.00429, "mean_absolute_difference_as_percent_of_the_mean_size": 11.2, "mean_absolute_difference_in_changes_between_members_as_percent_of_their_mean_size": 12.7}, "PBEsol against r²SCAN": {"on_each_member's_sign": {"agree": 2, "disagree": 0, "too_close_to_tell": 5}, "on_each_pair's_order": {"agree": 14, "disagree": 0, "too_close_to_tell": 7}, "mean_difference": -0.00429, "mean_absolute_difference_as_percent_of_the_mean_size": 15.3, "mean_absolute_difference_in_changes_between_members_as_percent_of_their_mean_size": 15.1}}}, {"quantity": "Ru 3d5/2 binding energy from the clean face's vacuum level, in eV", "methods_and_checks": ["Plane-wave PAW DFT in VASP 6.6.1, as the difference of total energies with and without a core hole, corrected on a surface for the hole's periodic images. Each functional takes the same structure, which r²SCAN+rVV10 in our DFT code relaxed, mostly from a learned potential's proposal. Each element's binding energies are tied to one measured line, so the functionals' agreement on their size shows little, and it's their changes between members that test them. The runs have a frozen core, and on our test molecules r²SCAN's 2p shifts of Al, Si, P and S were on average 6 to 7% larger than all-electron PySCF's, by up to 0.6 eV, and some metals' were off by as large a share or more. A small shift whose initial- and final-state parts nearly cancel can be off by a larger one. A member with unlike atoms of an element gives the sort that its note names. Unless the quantity names an element, that atom can be of another element from one member to the next, as the one that binds comes first. Outside metals each face has its own zero, its vacuum level, so a change of binding energy between faces includes that of their potentials, and spectra wouldn't show it as it stands. Members can differ in their site and coverage, and their own records have the known errors."], "members": [{"member": "hydroxylated α-Al₂O₃(0001), with 15.3 bridging OH per nm²", "note": "3d5/2 of Ru in Ru(C6H6)(chd) (which has no bond to the surface), bonded to 10 C; its sort is unchecked against measurements", "r²SCAN": 284.43, "HSE06": 284.33, "PBEsol": 284.4}, {"member": "amorphous SiO₂ with 4.1 OH per nm²", "note": "3d5/2 of Ru in Ru(C6H6)(chd) (which has no bond to the surface), bonded to 10 C; its sort is unchecked against measurements", "r²SCAN": 285.54, "HSE06": 285.45, "PBEsol": 285.5}, {"member": "α-cristobalite SiO₂(101) with 4.9 single silanols per nm²", "note": "3d5/2 of Ru in Ru(C6H6)(chd) (which has no bond to the surface), bonded to 10 C; its sort is unchecked against measurements", "r²SCAN": 285.51, "HSE06": 285.42, "PBEsol": 285.48}], "agreement": {"margin": 0.1, "all methods": {"on_each_member's_sign": {"agree": 3, "disagree": 0}, "on_each_pair's_order": {"agree": 2, "disagree": 0, "too_close_to_tell": 1}}, "HSE06 against r²SCAN": {"on_each_member's_sign": {"agree": 3, "disagree": 0}, "on_each_pair's_order": {"agree": 2, "disagree": 0, "too_close_to_tell": 1}, "mean_difference": -0.0933, "mean_absolute_difference_as_percent_of_the_mean_size": 0.0, "mean_absolute_difference_in_changes_between_members_as_percent_of_their_mean_size": 0.9}, "PBEsol against r²SCAN": {"on_each_member's_sign": {"agree": 3, "disagree": 0}, "on_each_pair's_order": {"agree": 2, "disagree": 0, "too_close_to_tell": 1}, "mean_difference": -0.0333, "mean_absolute_difference_as_percent_of_the_mean_size": 0.0, "mean_absolute_difference_in_changes_between_members_as_percent_of_their_mean_size": 0.9}}}, {"quantity": "C 1s binding energy from the clean face's vacuum level, in eV", "methods_and_checks": ["Plane-wave PAW DFT in VASP 6.6.1, as the difference of total energies with and without a core hole, corrected on a surface for the hole's periodic images. Each functional takes the same structure, which r²SCAN+rVV10 in our DFT code relaxed, mostly from a learned potential's proposal. Each element's binding energies are tied to one measured line, so the functionals' agreement on their size shows little, and it's their changes between members that test them. The runs have a frozen core, and on our test molecules r²SCAN's 2p shifts of Al, Si, P and S were on average 6 to 7% larger than all-electron PySCF's, by up to 0.6 eV, and some metals' were off by as large a share or more. A small shift whose initial- and final-state parts nearly cancel can be off by a larger one. A member with unlike atoms of an element gives the sort that its note names. Unless the quantity names an element, that atom can be of another element from one member to the next, as the one that binds comes first. Outside metals each face has its own zero, its vacuum level, so a change of binding energy between faces includes that of their potentials, and spectra wouldn't show it as it stands. Members can differ in their site and coverage, and their own records have the known errors."], "members": [{"member": "hydroxylated α-Al₂O₃(0001), with 15.3 bridging OH per nm²", "note": "1s of C in Ru(C6H6)(chd) (which has no bond to the surface), bonded to H, 2 C and Ru; the mean of 4 at 288.30 and 6 at 289.42 in r²SCAN; its sort is unchecked against measurements", "r²SCAN": 288.97, "HSE06": 289.03, "PBEsol": 289.08}, {"member": "amorphous SiO₂ with 4.1 OH per nm²", "note": "1s of C in Ru(C6H6)(chd) (which has no bond to the surface), bonded to H, 2 C and Ru; the mean of 4 at 289.27 and 6 at 290.15 in r²SCAN; its sort is unchecked against measurements", "r²SCAN": 289.8, "HSE06": 289.84, "PBEsol": 289.9}, {"member": "α-cristobalite SiO₂(101) with 4.9 single silanols per nm²", "note": "1s of C in Ru(C6H6)(chd) (which has no bond to the surface), bonded to H, 2 C and Ru; the mean of 4 at 289.36 and 6 at 290.39 in r²SCAN; its sort is unchecked against measurements", "r²SCAN": 289.98, "HSE06": 290.05, "PBEsol": 290.08}], "agreement": {"margin": 0.1, "all methods": {"on_each_member's_sign": {"agree": 3, "disagree": 0}, "on_each_pair's_order": {"agree": 3, "disagree": 0}}, "HSE06 against r²SCAN": {"on_each_member's_sign": {"agree": 3, "disagree": 0}, "on_each_pair's_order": {"agree": 3, "disagree": 0}, "mean_difference": 0.0567, "mean_absolute_difference_as_percent_of_the_mean_size": 0.0, "mean_absolute_difference_in_changes_between_members_as_percent_of_their_mean_size": 3.0}, "PBEsol against r²SCAN": {"on_each_member's_sign": {"agree": 3, "disagree": 0}, "on_each_pair's_order": {"agree": 3, "disagree": 0}, "mean_difference": 0.103, "mean_absolute_difference_as_percent_of_the_mean_size": 0.0, "mean_absolute_difference_in_changes_between_members_as_percent_of_their_mean_size": 1.0}}}]}